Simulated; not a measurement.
{"formula": "Sn4SbTe5", "space_group": "I4/m", "property": "orbital make-up of the electronic states", "method": {"name": "r²SCAN+rVV10, with Löwdin's projections of the states", "program": "our DFT code", "known_error": "In our tests on 61 crystals, our DFT code and VASP agreed within 0.05 eV on a centre and 1 point on a share nine times in ten, but another choice of orbitals often changes a share by 10 to 60% of itself, and typically moves a centre by 0.1 eV, or by 0.3 for an early metal's d and 0.7 for a metal's p."}, "notes": ["Our DFT code projects the states on free atoms' orbitals, made orthogonal by Löwdin's method, and our own script averages over energy, so counts and shares are approximate.", "A shell's centre is the mean energy of the middle 80% of its filled states, over all its element's atoms, and its marks are the means around their 10% and 90% points. Its count includes its share of the bonds, so a formally empty shell has one too.", "Energies are from the Fermi level, and states are counted down to −17 eV. A shell may have gaps between its marks, so its centre is a mean and needn't be a level. Weight in a distant band can pull a mark far out, and the centre too.", "Densities of states are of both spins, and are converged to about 5%, except beside narrow peaks and in dips. Those at the Fermi level are averaged over about 0.1 eV, so beside a steep edge they take in its tail.", "The rest of the states lies in shells that aren't named, such as most elements' outer s, or in no orbital, as between the atoms.", "These states are calculated without spin–orbit coupling, which would split Sb 5p, Sn 5p and Te 5p."], "structure": {"cell": {"a": 9.959, "c": 6.342}, "sites": [["Sn", "8h", 0.1998, 0.4007, 0], ["Sb", "2a", 0, 0, 0], ["Te", "2b", 0, 0, 0.5], ["Te", "8h", 0.0989, 0.7024, 0]], "relaxed_in": "r²SCAN+rVV10", "starting_structure": "a calculated one from the Alexandria database"}, "values": {"filled_shells": {"Sn 5s": {"electrons_per_atom": 1.9, "centre_eV": -6.88, "lower_mark_eV": -9.9, "upper_mark_eV": -1.7}, "Sn 5p": {"electrons_per_atom": 2.0, "centre_eV": null, "lower_mark_eV": null, "upper_mark_eV": -1.4}, "Sb 5s": {"electrons_per_atom": 1.9, "centre_eV": -9.39, "lower_mark_eV": -12.5, "upper_mark_eV": -3.4}, "Sb 5p": {"electrons_per_atom": 2.9, "centre_eV": -3.7, "lower_mark_eV": -8.5, "upper_mark_eV": -0.5}, "Te 5s": {"electrons_per_atom": 1.8, "centre_eV": -12.03, "lower_mark_eV": -13.0, "upper_mark_eV": -7.6}, "Te 5p": {"electrons_per_atom": 4.2, "centre_eV": -3.61, "lower_mark_eV": -7.1, "upper_mark_eV": -1.6}}, "states_at_the_fermi_level_per_eV_per_atom": 0.47, "mean_states_per_eV_per_atom_in_ranges_from_the_fermi_level": {"−1.5 to 0 eV": 0.29, "−0.3 to 0 eV": 0.25, "0 to 0.3 eV": 0.59, "0 to 1.5 eV": 0.59}, "shares_at_the_fermi_level_percent": {"Sn 5p": 45, "Sb 5p": 32, "Te 5p": 11, "Te 5s": 7, "Sn 5s": 1, "the rest": 3}, "states_at_the_fermi_level_per_eV_per_atom_of_its_element": {"Sn 5s": 0.017, "Sn 5p": 0.52, "Sb 5s": 0.014, "Sb 5p": 1.48, "Te 5s": 0.067, "Te 5p": 0.1}}, "ground_state": {"method": "r²SCAN+rVV10", "program": "our DFT code", "energy_above_hull_meV_per_atom": 53, "magnetic_order": "none"}, "notes_on_the_results": {"notes": ["Part of Sn 5p lies far down, among the s bands, which pull its lower mark down to −11.2 eV, and can pull its centre too, which comes out at −4.33 eV, so neither is given as a value.", "Within 1.5 eV of the Fermi level the density of states, per eV and atom and averaged over about 0.1 eV, is highest (0.68) at −1.40 eV. Within 1.5 eV of the Fermi level it is lowest (0.044) at −0.60 eV."]}, "run_times": {"this_property": ["Our DFT code, r²SCAN+rVV10 single point with density of states (10 atoms, 7×7×7 k-mesh, 12×12×12 k-mesh for the density of states): 49 s on 16 vCPUs (AMD EPYC)."]}}